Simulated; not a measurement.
{"subject": "A step of wet etching: the Ge–O bond of Ge(OH)₃–OGe(OH)₃, attacked in water by HF₂⁻, with 2 further water molecules", "context": "The cluster is a free molecule that stands for one site of GeO₂, with no lattice to hold it. The etchant is met in buffered and dilute HF. Clusters and etchants are crossed systematically, so this needn't be a workable etch, and one step's rate isn't a film's etch rate.", "cluster_smiles": "[OH][Ge]([OH])([OH])[O:2][Ge:1]([OH])([OH])[OH]", "etchant_smiles": "[F-:3].F", "numbered_atoms": "1 is the centre, 2 leaves it, and 3 or an atom like it attacks. Protons on N, O, S and halogens are free to move, so the names are of the starting forms.", "total_charge": -1, "method": {"search": "A learned potential (OrbMol-v2), with a correction for the solvent that we fitted to DFT, searched at random for the complexes, intermediates and saddles, with protons passing directly or by way of the other molecules. It kept only paths on which the named etchant breaks the named bond, though a water may bind the centre too, and which leave the cluster's other bonds whole. So an attack by another of the molecules, on another bond or on a capping group may be faster. Most of that search ran on a quicker network that we taught to copy the potential, which then refined the lowest. All structures are closed shells, so no path by way of radicals, or of the solid's own electrons and holes, was searched.", "structures_and_vibrations": "B3LYP-D4 in PySCF, in a C-PCM continuum of water with SMD's radii (but at least 2 Å for metals), then converged the lowest candidates, followed each saddle downhill to both its ends by relaxations in short steps, and gave the vibrations, by differences of its forces. Its basis is def2-SVP on H to F, and def2-TZVP on heavier atoms without the main groups' f functions, with diffuse functions on N, chalcogens and halogens. Every structure, vibration and energy here is from DFT or beyond. ", "energies": "Final energies are single points by PySCF, in the def2-TZVPD basis with density fitting, in SMD's continuum of water at 25 °C, with SMD18's radii for Br and I and at least 2 Å for each metal. Elements past Kr have def2's scalar-relativistic core potentials, and there is no other relativity, no spin–orbit coupling and no counterpoise correction. The second continuum is C-PCM, with 1.2 times the van der Waals radii (1.32 Å for H, and at least 2.4 Å for metals) and no surface tensions. The values in a vacuum are on the same structures. There most ions with two or more negative charges don't bind their last electrons, which only the basis holds in. CCSD(T) is a composite estimate of its basis limit in a vacuum, with ωB97M-V's solvation energy added: Hartree–Fock in quadruple zeta, MP2's correlation extrapolated from triple and quadruple zeta (both by PySCF), and Psi4's DLPNO-CCSD(T) less its local MP2 in triple zeta, with its normal cut-offs, but for a tight one on pairs and looser ones on triples. The bases are jun-cc-pV(n+d)Z for H, B to F and Al to Cl, cc-pwCVnZ for the d block, and aug-cc-pwCVnZ less its highest diffuse shell for the heavier p block, with core potentials from Cu on. The d block's outer cores and the heavier p block's d shells are correlated, and other cores are frozen. On 14 small reactions of ours, the local approximation was 0.014 eV (0.6% of their mean size) from canonical CCSD(T) on average, and at most 0.04 eV (3%), and bound every complex a little too weakly.", "charges_and_bond_orders": "Charges, Wiberg's bond orders (both in intrinsic atomic orbitals) and frontier levels are ωB97M-V's in SMD. Atoms are numbered by their lines in that point's own structure, and angles are in degrees.", "free_energies": "A free energy adds to each method's energy the zero-point and thermal terms of a rigid rotor and harmonic oscillator, with Grimme's free-rotor entropy for soft modes, at 1 mol/L. Each state is the lowest arrangement that was found for it, with no symmetry number or entropy of conformers, so values are for one bond. Changes of conformer and of hydrogen bonds, the moves of protons away from an intermediate's centre or within the reactants' and products' complexes, and a metal's uptake of water are all taken to be fast.", "barriers_and_rates": "The barrier is the largest rise in free energy along the path, from the separate reactants, their complex, or any intermediate that is reached before that rise's top. B3LYP-D4, with estimated thermal terms, judges which minima off the path are so reached. But where such a minimum seemed deep enough to raise the barrier, and its way in lay within about 30 kJ/mol of that top, ωB97M-V at 25 °C settles it for all methods. Every method's barrier is along the path that is lowest by ωB97M-V, which needn't be its own lowest. Rates are Eyring's, with no tunnelling or recrossing. The continuum is that of pure water at 25 °C at every temperature, which is a rough stand-in for a hot or concentrated bath, and its own entropy is counted in the energy. Bringing molecules together costs a gas's entropy here, so a barrier from the separate reactants probably grows too fast with temperature, by roughly 15 kJ/mol in 100 K, and these rates give no reliable activation energy."}, "known_errors": "These calculations missed their check against measurements, in every method. On 31 measured rates of molecules in water, ωB97M-V's barriers are 13 kJ/mol (17%) off on average, which is over a hundredfold in rate. It orders 49 of 53 clearly different pairs of molecules' rates rightly, but its differences are about as far off as the measured ones are large. Against 19 etch rates of Si, Ge and their compounds, each taken as one site's barrier, it's 27 kJ/mol (30%) off, and orders only 16 of 21 clear pairs rightly, so it doesn't predict selectivities. Its 22 activation energies are 30 kJ/mol (51%) too low on average. No molecule tested an oxidation, fluoride's attack on Si, or any bond of Si or Ge but Si–O, and nothing tested HfO₂, ZrO₂, a low-k film or any III–V compound but AlN. In our own tests, three new searches in place of the one, with an earlier and less thorough way of following them up, moved 102 barriers by 4 kJ/mol (6%) on average, 13 of them by over 10, and by at most 26. Converging and vibrating the structures again in a triple-zeta basis on every atom moved 21 smaller cases' barriers by 1.2 kJ/mol (1.4%) on average, and by at most 4. The forces leave out the grid's response. Adding it, on a finer grid, moved 34 structures' free energies by 0.3 kJ/mol on average (0.4% of a typical barrier), and by at most 3.", "separate_reactants": {"about": "The zero of every level is the cluster alone at 1 mol/L, and the etchant together with its waters at 1 mol/L, each in the continuum. The etchant's waters are arranged as in a further search, for forms with fewer hydrogen bonds, whose softer vibrations lower the free energy. ", "cluster": {"centre": "Ge6", "centre's_charge": 1.8, "centre's_neighbours": [{"atoms": "Ge6–O5", "group": "O(Ge), which leaves", "length_ang": 1.78, "bond_order": 0.73, "charge": -0.94, "hydrogen_bonds_accepted": 0}, {"atoms": "Ge6–O7", "group": "OH", "length_ang": 1.769, "bond_order": 0.79, "charge": -0.87, "hydrogen_bonds_accepted": 0, "angle_from_the_leaving_atom": 110}, {"atoms": "Ge6–O8", "group": "OH", "length_ang": 1.774, "bond_order": 0.78, "charge": -0.88, "hydrogen_bonds_accepted": 0, "angle_from_the_leaving_atom": 110}, {"atoms": "Ge6–O9", "group": "OH", "length_ang": 1.768, "bond_order": 0.79, "charge": -0.87, "hydrogen_bonds_accepted": 0, "angle_from_the_leaving_atom": 111}], "highest_filled_eV": -11.494, "lowest_empty_eV": 0.254}, "etchant_with_its_waters": {"molecules": "HF₂⁻ + 2 H₂O", "highest_filled_eV": -11.267, "imaginary_modes_counted_as_real_per_cm": ["16i", "4i"]}}, "mechanism": "associative: the centre takes a new group, and the bond breaks afterwards", "lowest_path_found": [{"point": "the reactants' complex", "molecules": "Ge₂H₆O₇ + HF₂⁻ + 2 H₂O", "free_energy_at_25_C_kJ_per_mol": {"ωB97M-V": 6.7, "PBE0-D3(BJ)": 1.3, "r²SCAN-D4": -5.7, "LC-ωPBE-D3(BJ)": 12.3, "ωB97M-V in C-PCM": 0.5}, "energy_without_thermal_terms_by_ωB97M-V_kJ_per_mol": -77.4, "centre": "Ge6", "centre's_charge": 1.78, "centre's_neighbours": [{"atoms": "Ge6–O5", "group": "O(Ge), which leaves", "length_ang": 1.778, "bond_order": 0.73, "charge": -0.95, "hydrogen_bonds_accepted": 0}, {"atoms": "Ge6–O7", "group": "OH", "length_ang": 1.767, "bond_order": 0.79, "charge": -0.89, "hydrogen_bonds_accepted": 0, "angle_from_the_leaving_atom": 112}, {"atoms": "Ge6–O8", "group": "OH", "length_ang": 1.773, "bond_order": 0.78, "charge": -0.87, "hydrogen_bonds_accepted": 0, "angle_from_the_leaving_atom": 109}, {"atoms": "Ge6–O9", "group": "OH", "length_ang": 1.769, "bond_order": 0.79, "charge": -0.9, "hydrogen_bonds_accepted": 0, "angle_from_the_leaving_atom": 111}]}, {"point": "saddle 1", "what": "Between the two ends of its descents, Ge6–F10 forms and H20 moves from F10 to F11.", "unstable_mode_per_cm": "98i", "that_mode_mostly_changes": ["Ge6–F10"], "free_energy_at_25_C_kJ_per_mol": {"ωB97M-V": 15.5, "PBE0-D3(BJ)": 19.2, "r²SCAN-D4": 5.0, "LC-ωPBE-D3(BJ)": 26.1, "ωB97M-V in C-PCM": 7.1}, "energy_without_thermal_terms_by_ωB97M-V_kJ_per_mol": -66.6, "centre": "Ge6", "centre's_charge": 1.75, "centre's_neighbours": [{"atoms": "Ge6–O5", "group": "O(Ge), which leaves", "length_ang": 1.78, "bond_order": 0.72, "charge": -0.94, "hydrogen_bonds_accepted": 0}, {"atoms": "Ge6–O7", "group": "OH", "length_ang": 1.819, "bond_order": 0.67, "charge": -0.86, "hydrogen_bonds_accepted": 1, "angle_from_the_leaving_atom": 103}, {"atoms": "Ge6–O8", "group": "OH", "length_ang": 1.781, "bond_order": 0.76, "charge": -0.87, "hydrogen_bonds_accepted": 0, "angle_from_the_leaving_atom": 118}, {"atoms": "Ge6–O9", "group": "OH", "length_ang": 1.781, "bond_order": 0.77, "charge": -0.87, "hydrogen_bonds_accepted": 0, "angle_from_the_leaving_atom": 112}, {"atoms": "Ge6–F10", "group": "F", "length_ang": 2.267, "bond_order": 0.2, "charge": -0.6, "hydrogen_bonds_accepted": 1, "angle_from_the_leaving_atom": 85}], "other_changing_bonds": [{"atoms": "F10–H20", "length_ang": 1.218, "bond_order": 0.34}, {"atoms": "F11–H20", "length_ang": 1.077, "bond_order": 0.47}]}, {"point": "intermediate 1", "what": "an adduct", "molecules": "Ge₂H₆O₇F⁻ + HF + 2 H₂O", "free_energy_at_25_C_kJ_per_mol": {"ωB97M-V": 9.3, "PBE0-D3(BJ)": 12.4, "r²SCAN-D4": -3.4, "LC-ωPBE-D3(BJ)": 19.9, "ωB97M-V in C-PCM": -3.7}, "energy_without_thermal_terms_by_ωB97M-V_kJ_per_mol": -82.1, "centre": "Ge6", "centre's_charge": 1.76, "centre's_neighbours": [{"atoms": "Ge6–O5", "group": "O(Ge), which leaves", "length_ang": 1.884, "bond_order": 0.55, "charge": -0.95, "hydrogen_bonds_accepted": 1}, {"atoms": "Ge6–O7", "group": "OH", "length_ang": 1.815, "bond_order": 0.69, "charge": -0.86, "hydrogen_bonds_accepted": 1, "angle_from_the_leaving_atom": 91}, {"atoms": "Ge6–O8", "group": "OH", "length_ang": 1.801, "bond_order": 0.72, "charge": -0.89, "hydrogen_bonds_accepted": 0, "angle_from_the_leaving_atom": 91}, {"atoms": "Ge6–O9", "group": "OH", "length_ang": 1.815, "bond_order": 0.68, "charge": -0.85, "hydrogen_bonds_accepted": 1, "angle_from_the_leaving_atom": 91}, {"atoms": "Ge6–F10", "group": "F", "length_ang": 1.871, "bond_order": 0.48, "charge": -0.66, "hydrogen_bonds_accepted": 0, "angle_from_the_leaving_atom": 179}]}, {"point": "saddle 2", "what": "Between the two ends of its descents, Ge6–O5 breaks and H23 moves from F11 to O5.", "unstable_mode_per_cm": "161i", "that_mode_mostly_changes": ["O5–H23", "F11–H23"], "free_energy_at_25_C_kJ_per_mol": {"ωB97M-V": 20.1, "PBE0-D3(BJ)": 23.8, "r²SCAN-D4": 5.5, "LC-ωPBE-D3(BJ)": 30.7, "ωB97M-V in C-PCM": 14.8}, "energy_without_thermal_terms_by_ωB97M-V_kJ_per_mol": -66.7, "centre": "Ge6", "centre's_charge": 1.76, "centre's_neighbours": [{"atoms": "Ge6–O5", "group": "OH(Ge), which leaves", "length_ang": 2.039, "bond_order": 0.4, "charge": -0.88, "hydrogen_bonds_accepted": 0}, {"atoms": "Ge6–O7", "group": "OH", "length_ang": 1.8, "bond_order": 0.71, "charge": -0.86, "hydrogen_bonds_accepted": 1, "angle_from_the_leaving_atom": 91}, {"atoms": "Ge6–O8", "group": "OH", "length_ang": 1.794, "bond_order": 0.75, "charge": -0.88, "hydrogen_bonds_accepted": 0, "angle_from_the_leaving_atom": 88}, {"atoms": "Ge6–O9", "group": "OH", "length_ang": 1.792, "bond_order": 0.75, "charge": -0.88, "hydrogen_bonds_accepted": 0, "angle_from_the_leaving_atom": 91}, {"atoms": "Ge6–F10", "group": "F", "length_ang": 1.834, "bond_order": 0.51, "charge": -0.65, "hydrogen_bonds_accepted": 0, "angle_from_the_leaving_atom": 177}], "other_changing_bonds": [{"atoms": "O5–H23", "length_ang": 1.206, "bond_order": 0.42}, {"atoms": "F11–H23", "length_ang": 1.142, "bond_order": 0.41}]}, {"point": "the products' complex", "molecules": "GeH₃O₃F₂⁻ + GeH₄O₄ + 2 H₂O", "free_energy_at_25_C_kJ_per_mol": {"ωB97M-V": -15.3, "PBE0-D3(BJ)": -9.8, "r²SCAN-D4": -24.5, "LC-ωPBE-D3(BJ)": -3.0, "ωB97M-V in C-PCM": -24.1}, "energy_without_thermal_terms_by_ωB97M-V_kJ_per_mol": -107.4, "centre": "Ge6", "centre's_charge": 1.8, "centre's_neighbours": [{"atoms": "Ge6–O5", "group": "OH(Ge), which leaves", "length_ang": 3.887, "bond_order": 0, "charge": -0.9, "hydrogen_bonds_accepted": 0}, {"atoms": "Ge6–O7", "group": "OH", "length_ang": 1.792, "bond_order": 0.75, "charge": -0.88, "hydrogen_bonds_accepted": 0}, {"atoms": "Ge6–O8", "group": "OH", "length_ang": 1.807, "bond_order": 0.69, "charge": -0.84, "hydrogen_bonds_accepted": 1}, {"atoms": "Ge6–O9", "group": "OH", "length_ang": 1.806, "bond_order": 0.7, "charge": -0.84, "hydrogen_bonds_accepted": 1}, {"atoms": "Ge6–F10", "group": "F", "length_ang": 1.849, "bond_order": 0.49, "charge": -0.65, "hydrogen_bonds_accepted": 0}, {"atoms": "Ge6–F11", "group": "F", "length_ang": 1.871, "bond_order": 0.46, "charge": -0.62, "hydrogen_bonds_accepted": 1}]}], "barrier": {"at_25_C_kJ_per_mol": {"ωB97M-V": 20.1, "PBE0-D3(BJ)": 23.8, "r²SCAN-D4": 11.3, "LC-ωPBE-D3(BJ)": 30.7, "ωB97M-V in C-PCM": 18.5}, "range_over_the_methods_kJ_per_mol": 19.4, "that_range_as_percent_of_ωB97M-V's_barrier": 97, "by_ωB97M-V_it_runs": "from the separate reactants to saddle 2", "its_parts_by_ωB97M-V_kJ_per_mol": {"energy_in_a_vacuum": -146.8, "the_continuum": 80.1, "zero_point_energy": 15.2, "thermal_enthalpy": -9.0, "minus_T_times_entropy": 80.5}, "the_same_rise_by_the_structures'_B3LYP-D4_kJ_per_mol": 21.3}, "rates": [{"celsius": 25, "barrier_by_ωB97M-V_kJ_per_mol": 20.1, "log10_of_the_rate_per_second_with_1_mol_per_L_of_etchant": {"ωB97M-V": 9.3, "PBE0-D3(BJ)": 8.6, "r²SCAN-D4": 10.8, "LC-ωPBE-D3(BJ)": 7.4, "ωB97M-V in C-PCM": 9.6}, "log10_of_the_dilute_rate_constant_from_the_separate_reactants_by_ωB97M-V_L_per_mol_s": 9.3}, {"celsius": 80, "barrier_by_ωB97M-V_kJ_per_mol": 34.1, "log10_of_the_rate_per_second_with_1_mol_per_L_of_etchant": {"ωB97M-V": 7.8, "PBE0-D3(BJ)": 7.3, "r²SCAN-D4": 10.0, "LC-ωPBE-D3(BJ)": 6.2, "ωB97M-V in C-PCM": 8.6}}], "net_reaction": {"about": "That bond's reaction with the neutral reagent, between separate molecules in the continuum with no explicit water, each at 1 mol/L but for water, which is pure. Against eight measured equilibria, ωB97M-V's net reactions are 28 kJ/mol (109%) too favourable for the four in which HF replaces a borate's OH, and 6 (47%) off on average for the rest. Against the NBS tables (Wagman et al., J. Phys. Chem. Ref. Data 11, Suppl. 2, 1982), ωB97M-V in SMD hydrates a lone HF 14 kJ/mol (43%) too weakly, and a water 4 kJ/mol (16%) too strongly, which by itself makes the side with HF too high.", "smiles": "F + [OH][Ge]([OH])([OH])[O][Ge]([OH])([OH])[OH] >> [OH][Ge]([OH])([OH])[F] + [OH][Ge]([OH])([OH])[OH]", "free_energy_at_25_C_kJ_per_mol": {"ωB97M-V": -29.3, "PBE0-D3(BJ)": -27.7, "r²SCAN-D4": -31.4, "LC-ωPBE-D3(BJ)": -28.6, "CCSD(T)": -25.0, "ωB97M-V in C-PCM": -22.6}, "energy_without_thermal_terms_by_ωB97M-V_kJ_per_mol": -16.0}, "other_saddles_or_held_points": {"about": "These are the structures' own B3LYP-D4 energies, with no thermal terms, above the reactants' complex. None is on the paths above.", "list": [{"between": ["the products' complex", "an adduct"], "is_a_saddle": true, "energy_kJ_per_mol": 25.0, "changing_bonds_ang": ["O–Ge 2.57"]}, {"between": ["intermediate 1", "an adduct"], "is_a_saddle": true, "energy_kJ_per_mol": 47.3, "changing_bonds_ang": ["F–H 2.24"]}]}, "starts_in_the_search": 10412, "series": ["Ge–OGe(OH)₃, with OH or F on the centre, in which what changes is the number of F groups on the centre", "Ge(OH)₃ bound to a bridge or a halogen, in which what changes is the group that leaves", "M(OH)₃–OM(OH)₃, in which what changes is the element M", "Ge(OH)₃–OGe(OH)₃ with each etchant"], "structures_ang": {"the separate cluster": ["O -1.713 0.677 0.645", "Ge -0.489 -0.357 1.429", "O 0.066 0.239 2.997", "O -1.063 -1.975 1.843", "O 0.837 -0.387 0.258", "Ge 0.955 0.186 -1.424", "O 2.352 1.255 -1.607", "O -0.570 0.955 -1.904", "O 1.410 -1.136 -2.508", "H -2.595 0.633 1.051", "H 0.411 1.146 2.950", "H -1.401 -2.460 1.071", "H 2.268 2.072 -1.087", "H -1.192 0.974 -1.143", "H 0.725 -1.821 -2.571"], "the reactants' complex": ["O -0.568 0.819 -1.345", "Ge 1.134 0.751 -0.806", "O 1.639 2.324 -0.209", "O 2.246 0.361 -2.124", "O 1.283 -0.473 0.479", "Ge 0.132 -1.600 1.233", "O -1.024 -0.761 2.273", "O 1.011 -2.610 2.395", "O -0.619 -2.655 0.029", "F 1.049 -1.717 -3.485", "F -0.974 -1.582 -2.360", "O 0.030 2.968 1.864", "O -2.007 1.380 0.902", "H -0.835 -0.047 -1.755", "H 1.093 2.598 0.580", "H 1.916 -0.398 -2.657", "H -1.458 0.002 1.812", "H 1.599 -3.248 1.960", "H -0.753 -2.232 -0.860", "H 0.122 -1.681 -2.997", "H -0.772 2.456 1.603", "H 0.341 2.544 2.679", "H -2.944 1.599 0.789", "H -1.643 1.200 0.000"], "saddle 1": ["O -0.576 1.566 -1.319", "Ge 0.634 1.421 -0.019", "O 0.255 2.593 1.238", "O 2.266 1.832 -0.561", "O 0.683 -0.255 0.572", "Ge -0.601 -1.414 0.991", "O -0.993 -0.976 2.712", "O -2.253 -1.089 0.410", "O 0.029 -3.057 1.267", "F -0.377 -2.124 -1.151", "F 0.087 -0.650 -2.849", "O -1.679 1.667 2.874", "O 2.703 0.227 -2.727", "H -0.445 0.857 -1.984", "H -0.486 2.285 1.831", "H 2.506 1.293 -1.360", "H -0.236 -1.111 3.302", "H -2.316 -1.299 -0.535", "H 0.275 -3.455 0.416", "H -0.121 -1.352 -2.058", "H -2.564 1.752 2.488", "H -1.484 0.696 2.855", "H 2.899 0.709 -3.545", "H 1.792 -0.117 -2.848"], "intermediate 1": ["O -1.469 0.367 2.759", "Ge -1.484 0.232 0.989", "O -2.785 1.320 0.457", "O -1.877 -1.442 0.531", "O 0.054 0.745 0.289", "Ge 1.809 0.408 0.886", "O 1.273 0.503 2.618", "O 2.427 1.861 0.018", "O 1.821 -1.201 0.047", "F 3.557 0.090 1.470", "F -2.718 1.252 -2.338", "O -0.170 -2.062 -1.542", "O -0.428 0.542 -2.344", "H -0.521 0.403 3.023", "H -2.873 1.320 -0.521", "H -1.330 -1.741 -0.238", "H 2.006 0.286 3.215", "H 1.683 2.314 -0.410", "H 2.682 -1.636 0.153", "H -1.728 0.931 -2.376", "H -0.033 -2.944 -1.918", "H 0.640 -1.851 -1.008", "H -0.141 0.746 -1.411", "H -0.394 -0.444 -2.349"], "saddle 2": ["O 2.133 0.689 2.592", "Ge 1.430 0.420 0.987", "O 2.270 -0.891 0.143", "O 1.609 2.002 0.218", "O -0.311 0.046 1.090", "Ge -1.802 0.751 -0.109", "O -1.055 -0.028 -1.551", "O -2.963 -0.172 0.900", "O -1.326 2.439 0.261", "F -3.207 1.388 -1.101", "F -0.910 -2.129 1.729", "O 0.997 1.625 -2.386", "O 0.170 -2.416 -0.753", "H 2.142 -0.114 3.138", "H 1.613 -1.516 -0.256", "H 1.471 1.930 -0.767", "H -0.593 -0.865 -1.312", "H -2.521 -0.850 1.440", "H -0.377 2.506 0.472", "H -0.284 -2.585 0.102", "H 1.659 1.100 -2.861", "H 0.260 0.995 -2.190", "H -0.568 -1.073 1.459", "H 0.162 -3.251 -1.244"], "the products' complex": ["O 2.492 0.711 0.852", "Ge 1.349 0.697 -0.509", "O 2.288 1.146 -1.924", "O 0.681 -0.946 -0.739", "O 0.033 1.867 -0.265", "Ge -1.052 -0.399 2.701", "O -1.114 -0.757 4.456", "O -0.677 -1.697 1.501", "O -1.273 1.284 2.083", "F -2.865 -0.739 2.580", "F 0.784 -0.054 2.816", "O -0.673 -1.184 -3.107", "O 0.783 0.884 -4.149", "H 2.005 0.453 1.667", "H 1.749 1.093 -2.762", "H 0.175 -1.245 0.063", "H -0.452 -2.039 -3.507", "H -1.498 -2.143 1.236", "H -2.219 1.458 1.943", "H 0.186 1.637 -4.272", "H -0.228 -0.661 4.842", "H -0.218 -1.184 -2.229", "H 0.200 0.138 -3.854", "H -0.456 1.679 0.576"]}, "run_times": ["search by a learned potential (OrbMol-v2) plus a model of solvation (24 atoms): 703 s on 32 vCPUs (AMD EPYC).", "convergence of saddles, with the descents to their ends, by B3LYP-D4 in C-PCM water, in PySCF, 4 runs (24 atoms): 718 to 1,747 s each on 8 vCPUs (AMD EPYC, Intel Xeon).", "relaxation of the lowest candidates by B3LYP-D4 in C-PCM water, in PySCF, 4 runs (15 to 24 atoms): 366 to 479 s each on 8 vCPUs (Intel Xeon).", "vibrations by B3LYP-D4 in C-PCM water, in PySCF, 6 runs (15 to 24 atoms): 256 to 1,368 s each on 16 vCPUs (AMD EPYC).", "def2-TZVPD single points in PySCF, in four functionals in SMD water, and in ωB97M-V also in C-PCM and a vacuum, 7 runs (24 atoms): 501 to 885 s each on 8 vCPUs (AMD EPYC, Intel Xeon).", "search by a learned potential (OrbMol-v2) plus a model of solvation, 2 runs (9 to 15 atoms): 130 to 158 s each on 16 vCPUs (AMD EPYC).", "relaxation of the lowest candidates by B3LYP-D4 in C-PCM water, in PySCF, 4 runs (2 to 9 atoms): 12 to 87 s each on 4 vCPUs (AMD EPYC, Intel Xeon).", "vibrations by B3LYP-D4 in C-PCM water, in PySCF, 4 runs (2 to 9 atoms): 7 to 126 s each on 4 vCPUs (AMD EPYC).", "search by a learned potential (OrbMol-v2) plus a model of solvation, 3 runs (2 to 9 atoms): 11 to 198 s each on 4 vCPUs (AMD EPYC, Intel Xeon).", "def2-TZVPD single points in PySCF, in four functionals in SMD water, and in ωB97M-V also in C-PCM and a vacuum, 5 runs (2 to 15 atoms): 11 to 336 s each on 4 vCPUs (AMD EPYC)."]}